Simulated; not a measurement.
{"material": "amorphous Ga₀.₆Hf₀.₄O₁.₇ on AlGaAs₂", "family": "amorphous insulators on silicon, germanium and other cubic channels", "design": {"channel": "AlGaAs2", "host": "Ga", "guest": "Hf", "share": 0.4, "nitrogen": 0}, "what": "one periodic stack of amorphous Ga₀.₆Hf₀.₄O₁.₇ and AlGaAs₂(001), with two interfaces", "formula": "Al24Ga56Hf21As40O102", "method": "A stack is periodic, with two abrupt interfaces on AlGaAs₂(001), and has no native oxide, interlayer, hydrogen or fixed charge. Both of the channel's faces end in Al and Ga. The insulator has just enough extra anions to take the electrons of the faces' cut bonds. The channel is an unstrained, ordered cell of eight atoms, and not a random alloy. The insulator was melted and quenched between the faces by the learned potential PET-MAD, with every mass set to 25 u, under restraints that keep the channel whole, its back bonds free of anions, the anions apart and the film unpolarised. Then r²SCAN relaxed it for up to about eight steps at one k-point, with the channel's inner planes held, and lined up the two sides by the potentials at their atoms. The insulator's edges are medians over 6 cells of the glass alone, which PET-MAD quenched and r²SCAN relaxed. They are from PBE0 with 1/ε∞ of exact exchange, in one snapshot of PET-MAD's zero-point and 300 K vibrations. The channel's edges are HSE06's at r²SCAN's lattice, with the valence edge raised as spin–orbit coupling raises r²SCAN's. The code is our DFT code, but for the channel's lattice and spin–orbit shift and the glass's ε∞, which are VASP's.", "check_against_measurements": {"summary": "This method failed its check, against internal photoemission from one group on 12 channels and photoemission from seven groups on silicon. Between channels, a change in the insulator's conduction edge over the channel's valence edge was 0.68 eV off (root mean square), where 0.5 was allowed and predicting no change gives 0.70. A change of insulator was 0.69 eV off for electrons, against 0.64, and 0.87 for holes, against 0.92. Without silica, both were about twice as far off as predicting no change. Against internal photoemission, the conduction edges of insulators other than silica lay 0.5 eV too low on silicon, on average, and 0.5 eV too high on germanium. Barriers for holes were 0.7 eV too high on average, and Al₂O₃'s and HfO₂'s on silicon 0.9 to 2.3 eV too high. Nine of the alloy channels weren't compared, SiGe among them. The channel's gap, which the barrier for electrons subtracts, is unchecked, as are the density, the permittivity and the bonds.", "properties": {}}, "caveats": ["The potential feels no long-range field, and it sets where the ions near the interface end up, and so the interface's dipole. Melting eight pairs again in r²SCAN moved their mean barriers by up to 0.7 eV, and the standard errors leave that out.", "A stack has a gap if r²SCAN gives it over 0.3 eV at its one k-point. The others are averaged in, and the mean is unsound if they are the majority.", "By our own rule, a cell is partly crystallised if its cations' strongest Bragg peak is over half a perfect crystal's. Glassy ones have 0.15 to 0.4 of it, and some lie between.", "The hybrid's gaps of these glasses can miss those of real films by about 2 eV either way. Silica's is 9.9 eV against a measured 8.9 (Afanas'ev and Stesmans, 2000)."], "this_stack": {"electron_barrier_ev": 0.391, "hole_barrier_ev": 3.202, "r2scan_gap_at_one_k_point_ev": 1.932}, "mean_of_all_stacks": {"electron_barrier_ev": 0.3, "hole_barrier_ev": 3.294, "percent_with_a_gap": 100.0}, "partly_crystallised": false, "strongest_bragg_peak_of_the_cations": 0.178, "mean_atom_of_the_channel_faces": {"bonds_to_insulator_anions": 2.062, "bonds_to_insulator_cations": 0.125, "bonds_along_the_face": 0.0, "share_with_under_four_bonds": 0.0}, "largest_force_left_ev_angstrom": 0.033, "quench_ps": 13.8, "structure_from_learned_potential": {"lattice_angstrom": [[11.347, 0.0, 0.0], [0.0, 11.347, 0.0], [0.0, 0.0, 32.629]], "sites_fractional": [["Al", 0.0293, 0.0323, 0.4422], ["Ga", 0.2602, 0.2412, 0.4369], ["Al", 0.0493, 0.5246, 0.4418], ["Ga", 0.2595, 0.7359, 0.4286], ["Al", 0.5183, 0.038, 0.4376], ["Ga", 0.7453, 0.2417, 0.4412], ["Al", 0.5129, 0.4991, 0.4278], ["Ga", 0.7234, 0.7029, 0.4293], ["As", 0.1323, 0.3759, 0.3955], ["As", 0.3864, 0.1346, 0.389], ["As", 0.1301, 0.8825, 0.3955], ["As", 0.3894, 0.6258, 0.3853], ["As", 0.6383, 0.368, 0.3899], ["As", 0.8804, 0.125, 0.3963], ["As", 0.6228, 0.8749, 0.3959], ["As", 0.8897, 0.6152, 0.3932], ["Al", 0.0004, 0.2528, 0.3507], ["Ga", 0.2541, 0.0024, 0.3493], ["Al", 0.0033, 0.7554, 0.3499], ["Ga", 0.2513, 0.4994, 0.3481], ["Al", 0.5065, 0.257, 0.3463], ["Ga", 0.7543, 0.9989, 0.351], ["Al", 0.5071, 0.7595, 0.3463], ["Ga", 0.7579, 0.4985, 0.3481], ["As", 0.1246, 0.125, 0.3043], ["As", 0.3754, 0.375, 0.3043], ["As", 0.1246, 0.625, 0.3043], ["As", 0.3754, 0.875, 0.3043], ["As", 0.6246, 0.125, 0.3043], ["As", 0.8754, 0.375, 0.3043], ["As", 0.6246, 0.625, 0.3043], ["As", 0.8754, 0.875, 0.3043], ["Al", 0.0, 0.0, 0.2608], ["Ga", 0.25, 0.25, 0.2608], ["Al", 0.0, 0.5, 0.2608], ["Ga", 0.25, 0.75, 0.2608], ["Al", 0.5, 0.0, 0.2608], ["Ga", 0.75, 0.25, 0.2608], ["Al", 0.5, 0.5, 0.2608], ["Ga", 0.75, 0.75, 0.2608], ["As", 0.1246, 0.375, 0.2174], ["As", 0.3754, 0.125, 0.2174], ["As", 0.1246, 0.875, 0.2174], ["As", 0.3754, 0.625, 0.2174], ["As", 0.6246, 0.375, 0.2174], ["As", 0.8754, 0.125, 0.2174], ["As", 0.6246, 0.875, 0.2174], ["As", 0.8754, 0.625, 0.2174], ["Al", 0.0, 0.25, 0.1739], ["Ga", 0.25, 0.0, 0.1739], ["Al", 0.0, 0.75, 0.1739], ["Ga", 0.25, 0.5, 0.1739], ["Al", 0.5, 0.25, 0.1739], ["Ga", 0.75, 0.0, 0.1739], ["Al", 0.5, 0.75, 0.1739], ["Ga", 0.75, 0.5, 0.1739], ["As", 0.1246, 0.125, 0.1304], ["As", 0.3754, 0.375, 0.1304], ["As", 0.1246, 0.625, 0.1304], ["As", 0.3754, 0.875, 0.1304], ["As", 0.6246, 0.125, 0.1304], ["As", 0.8754, 0.375, 0.1304], ["As", 0.6246, 0.625, 0.1304], ["As", 0.8754, 0.875, 0.1304], ["Al", 0.0013, 0.9987, 0.0848], ["Ga", 0.2549, 0.2468, 0.0856], ["Al", 0.9991, 0.5005, 0.0881], ["Ga", 0.2491, 0.7484, 0.0844], ["Al", 0.4924, 0.0077, 0.0874], ["Ga", 0.7507, 0.2531, 0.0857], ["Al", 0.4937, 0.4999, 0.0842], ["Ga", 0.747, 0.7553, 0.0882], ["As", 0.1238, 0.3721, 0.0469], ["As", 0.3795, 0.1288, 0.0372], ["As", 0.1198, 0.8709, 0.0371], ["As", 0.3705, 0.6258, 0.0392], ["As", 0.6205, 0.3708, 0.0405], ["As", 0.884, 0.1326, 0.0414], ["As", 0.6157, 0.8798, 0.0484], ["As", 0.8782, 0.6328, 0.0466], ["Al", 0.9992, 0.2709, 0.9975], ["Ga", 0.2711, 0.9759, 0.9972], ["Al", 0.0195, 0.714, 0.996], ["Ga", 0.2228, 0.51, 0.0014], ["Al", 0.5341, 0.2259, 0.9904], ["Ga", 0.7342, 0.0137, 0.0099], ["Al", 0.5016, 0.7628, 0.9981], ["Ga", 0.7222, 0.536, 0.0091], ["O", 0.6614, 0.5464, 0.6036], ["O", 0.8116, 0.4904, 0.6627], ["Ga", 0.0225, 0.279, 0.596], ["O", 0.1989, 0.8447, 0.7209], ["O", 0.2245, 0.5711, 0.7081], ["Ga", 0.7835, 0.3308, 0.7804], ["Ga", 0.2924, 0.5291, 0.5837], ["Ga", 0.0309, 0.3963, 0.7679], ["O", 0.0051, 0.9852, 0.9375], ["O", 0.2693, 0.0974, 0.7161], ["O", 0.5369, 0.433, 0.5311], ["Ga", 0.6748, 0.5649, 0.6795], ["Ga", 0.8644, 0.608, 0.7615], ["Ga", 0.4795, 0.0886, 0.68], ["Ga", 0.134, 0.055, 0.6051], ["O", 0.2307, 0.5147, 0.6353], ["O", 0.9228, 0.2966, 0.7418], ["Hf", 0.8678, 0.9169, 0.7454], ["O", 0.5934, 0.6966, 0.6634], ["O", 0.8361, 0.9592, 0.6882], ["Ga", 0.946, 0.347, 0.8618], ["O", 0.6216, 0.6032, 0.8664], ["Hf", 0.6329, 0.6475, 0.9289], ["O", 0.257, 0.998, 0.9369], ["O", 0.8476, 0.4719, 0.8789], ["O", 0.8058, 0.9718, 0.8004], ["Hf", 0.7035, 0.1313, 0.6027], ["Ga", 0.1386, 0.0074, 0.7139], ["O", 0.7919, 0.5404, 0.5362], ["O", 0.2239, 0.2439, 0.8901], ["Ga", 0.1635, 0.4212, 0.6822], ["O", 0.2679, 0.4323, 0.9513], ["O", 0.8017, 0.3316, 0.4826], ["O", 0.4005, 0.1314, 0.6326], ["Hf", 0.5838, 0.72, 0.7541], ["O", 0.4414, 0.5772, 0.6087], ["Hf", 0.542, 0.4155, 0.593], ["Hf", 0.3753, 0.5775, 0.6727], ["Ga", 0.7488, 0.5286, 0.8382], ["O", 0.314, 0.3438, 0.6784], ["O", 0.5949, 0.8098, 0.8097], ["Hf", 0.4076, 0.8898, 0.9196], ["O", 0.9846, 0.5105, 0.4912], ["Ga", 0.66, 0.0362, 0.9272], ["O", 0.8739, 0.4683, 0.7945], ["O", 0.0041, 0.5419, 0.7365], ["Hf", 0.8667, 0.3312, 0.6859], ["Hf", 0.6859, 0.8708, 0.6613], ["Ga", 0.5685, 0.6885, 0.6016], ["O", 0.6415, 0.1206, 0.977], ["Hf", 0.7608, 0.8311, 0.8383], ["O", 0.5783, 0.8487, 0.6076], ["Ga", 0.0522, 0.9229, 0.5288], ["O", 0.4541, 0.9289, 0.6783], ["Ga", 0.9105, 0.3751, 0.5194], ["O", 0.6591, 0.4132, 0.8103], ["O", 0.1318, 0.1415, 0.4576], ["O", 0.4935, 0.5443, 0.932], ["O", 0.8215, 0.1918, 0.6543], ["O", 0.598, 0.9185, 0.5027], ["O", 0.0621, 0.723, 0.6571], ["O", 0.4031, 0.0012, 0.4691], ["Ga", 0.8855, 0.8321, 0.5986], ["O", 0.0516, 0.4393, 0.9006], ["O", 0.9383, 0.754, 0.7434], ["O", 0.3301, 0.7576, 0.4818], ["O", 0.8012, 0.9675, 0.615], ["O", 0.5941, 0.6901, 0.5417], ["O", 0.4147, 0.4109, 0.4528], ["O", 0.7631, 0.5434, 0.9519], ["Hf", 0.3111, 0.2507, 0.742], ["Ga", 0.1519, 0.3441, 0.9273], ["O", 0.0925, 0.0769, 0.8503], ["Hf", 0.443, 0.9681, 0.603], ["O", 0.623, 0.1336, 0.4633], ["O", 0.8001, 0.7347, 0.6318], ["O", 0.0267, 0.3585, 0.6569], ["Ga", 0.5049, 0.6996, 0.8424], ["O", 0.616, 0.6524, 0.995], ["Ga", 0.42, 0.882, 0.5035], ["O", 0.741, 0.7756, 0.8961], ["O", 0.6807, 0.8461, 0.726], ["O", 0.0724, 0.023, 0.6621], ["O", 0.2873, 0.262, 0.4955], ["O", 0.178, 0.2194, 0.6053], ["O", 0.1616, 0.3523, 0.7365], ["Hf", 0.84, 0.545, 0.6012], ["O", 0.8391, 0.8187, 0.5452], ["O", 0.964, 0.6435, 0.5767], ["O", 0.1566, 0.0438, 0.5441], ["O", 0.3188, 0.7367, 0.6521], ["O", 0.4868, 0.2001, 0.7182], ["O", 0.7589, 0.9362, 0.9602], ["O", 0.1654, 0.6195, 0.4552], ["Ga", 0.6949, 0.8061, 0.5212], ["O", 0.4314, 0.7046, 0.7226], ["O", 0.6161, 0.0424, 0.6507], ["O", 0.1024, 0.2181, 0.9608], ["O", 0.9765, 0.1228, 0.5999], ["Ga", 0.1741, 0.2203, 0.8356], ["O", 0.4435, 0.3839, 0.759], ["O", 0.0768, 0.7635, 0.5116], ["O", 0.387, 0.8806, 0.5563], ["O", 0.9572, 0.2046, 0.8909], ["Hf", 0.9014, 0.0811, 0.8479], ["O", 0.42, 0.4123, 0.8549], ["Hf", 0.1173, 0.0932, 0.9138], ["O", 0.9009, 0.3865, 0.5813], ["O", 0.0672, 0.341, 0.821], ["O", 0.4885, 0.2808, 0.9445], ["Ga", 0.554, 0.3487, 0.7192], ["O", 0.712, 0.3364, 0.7271], ["O", 0.2267, 0.6812, 0.5695], ["Ga", 0.4966, 0.4447, 0.8084], ["Ga", 0.1512, 0.1809, 0.5135], ["Ga", 0.3481, 0.8293, 0.699], ["Ga", 0.6416, 0.5526, 0.5127], ["O", 0.5358, 0.4684, 0.6796], ["Ga", 0.6326, 0.0768, 0.5177], ["Hf", 0.9248, 0.6683, 0.5173], ["O", 0.378, 0.8598, 0.9832], ["O", 0.614, 0.5859, 0.4573], ["Hf", 0.4144, 0.4062, 0.9146], ["O", 0.7103, 0.6016, 0.7352], ["O", 0.8425, 0.2327, 0.8217], ["Hf", 0.093, 0.6926, 0.7136], ["O", 0.6308, 0.2875, 0.6146], ["O", 0.2843, 0.2068, 0.7979], ["O", 0.255, 0.9434, 0.6176], ["O", 0.9697, 0.9758, 0.4861], ["O", 0.0394, 0.8836, 0.587], ["O", 0.9236, 0.884, 0.8609], ["Hf", 0.1772, 0.783, 0.6151], ["O", 0.0136, 0.0037, 0.7483], ["O", 0.548, 0.0771, 0.5687], ["O", 0.5166, 0.0121, 0.9063], ["O", 0.9293, 0.3878, 0.9739], ["O", 0.7852, 0.7277, 0.4807], ["Hf", 0.8827, 0.872, 0.9217], ["O", 0.4007, 0.7781, 0.873], ["O", 0.3723, 0.3662, 0.588], ["O", 0.4932, 0.6069, 0.7962], ["O", 0.7564, 0.1355, 0.5453], ["Hf", 0.9361, 0.523, 0.9382], ["Ga", 0.3152, 0.2655, 0.6285], ["Ga", 0.378, 0.3966, 0.5055], ["O", 0.2831, 0.5129, 0.527], ["Ga", 0.916, 0.0542, 0.6497], ["O", 0.9415, 0.7224, 0.9486], ["O", 0.0449, 0.2867, 0.5354], ["O", 0.7699, 0.0266, 0.8856], ["Ga", 0.219, 0.6664, 0.5107], ["O", 0.54, 0.792, 0.9442], ["O", 0.7985, 0.6774, 0.8107], ["O", 0.0903, 0.5857, 0.9782]]}, "structure_after_r2scan": {"lattice_angstrom": [[11.347, 0.0, 0.0], [0.0, 11.347, 0.0], [0.0, 0.0, 32.629]], "sites_fractional": [["Al", 0.0229, 0.0278, 0.4412], ["Ga", 0.2543, 0.2369, 0.4363], ["Al", 0.0396, 0.5222, 0.4413], ["Ga", 0.2518, 0.7327, 0.4285], ["Al", 0.5115, 0.0331, 0.4361], ["Ga", 0.7378, 0.2381, 0.4413], ["Al", 0.5048, 0.4958, 0.4269], ["Ga", 0.7167, 0.7013, 0.4286], ["As", 0.1279, 0.3733, 0.396], ["As", 0.3816, 0.1333, 0.3883], ["As", 0.1269, 0.8805, 0.3952], ["As", 0.3832, 0.6251, 0.3854], ["As", 0.6354, 0.3664, 0.3902], ["As", 0.8749, 0.1238, 0.3964], ["As", 0.6198, 0.8729, 0.3955], ["As", 0.885, 0.6156, 0.3933], ["Al", 0.9977, 0.2505, 0.3506], ["Ga", 0.2518, 0.0001, 0.3487], ["Al", 0.0013, 0.7539, 0.3495], ["Ga", 0.2478, 0.4964, 0.348], ["Al", 0.5043, 0.2555, 0.3461], ["Ga", 0.752, 0.9976, 0.3504], ["Al", 0.504, 0.757, 0.3462], ["Ga", 0.7554, 0.497, 0.3478], ["As", 0.1246, 0.125, 0.3043], ["As", 0.3754, 0.375, 0.3043], ["As", 0.1246, 0.625, 0.3043], ["As", 0.3754, 0.875, 0.3043], ["As", 0.6246, 0.125, 0.3043], ["As", 0.8754, 0.375, 0.3043], ["As", 0.6246, 0.625, 0.3043], ["As", 0.8754, 0.875, 0.3043], ["Al", 0.0, 0.0, 0.2608], ["Ga", 0.25, 0.25, 0.2608], ["Al", 0.0, 0.5, 0.2608], ["Ga", 0.25, 0.75, 0.2608], ["Al", 0.5, 0.0, 0.2608], ["Ga", 0.75, 0.25, 0.2608], ["Al", 0.5, 0.5, 0.2608], ["Ga", 0.75, 0.75, 0.2608], ["As", 0.1246, 0.375, 0.2174], ["As", 0.3754, 0.125, 0.2174], ["As", 0.1246, 0.875, 0.2174], ["As", 0.3754, 0.625, 0.2174], ["As", 0.6246, 0.375, 0.2174], ["As", 0.8754, 0.125, 0.2174], ["As", 0.6246, 0.875, 0.2174], ["As", 0.8754, 0.625, 0.2174], ["Al", 0.0, 0.25, 0.1739], ["Ga", 0.25, 0.0, 0.1739], ["Al", 0.0, 0.75, 0.1739], ["Ga", 0.25, 0.5, 0.1739], ["Al", 0.5, 0.25, 0.1739], ["Ga", 0.75, 0.0, 0.1739], ["Al", 0.5, 0.75, 0.1739], ["Ga", 0.75, 0.5, 0.1739], ["As", 0.1246, 0.125, 0.1304], ["As", 0.3754, 0.375, 0.1304], ["As", 0.1246, 0.625, 0.1304], ["As", 0.3754, 0.875, 0.1304], ["As", 0.6246, 0.125, 0.1304], ["As", 0.8754, 0.375, 0.1304], ["As", 0.6246, 0.625, 0.1304], ["As", 0.8754, 0.875, 0.1304], ["Al", 0.0003, 0.9992, 0.0851], ["Ga", 0.2542, 0.2469, 0.0862], ["Al", 0.9988, 0.5002, 0.0881], ["Ga", 0.2481, 0.7487, 0.0848], ["Al", 0.4916, 0.0075, 0.0872], ["Ga", 0.7495, 0.2531, 0.0862], ["Al", 0.4937, 0.4995, 0.0844], ["Ga", 0.7465, 0.7554, 0.0885], ["As", 0.1222, 0.37, 0.0469], ["As", 0.376, 0.1284, 0.0371], ["As", 0.1169, 0.8695, 0.0375], ["As", 0.3682, 0.6245, 0.0393], ["As", 0.6185, 0.3691, 0.0406], ["As", 0.8807, 0.1317, 0.0417], ["As", 0.6129, 0.8762, 0.0484], ["As", 0.8755, 0.6312, 0.0467], ["Al", 0.9945, 0.2696, 0.9983], ["Ga", 0.2683, 0.974, 0.9978], ["Al", 0.0153, 0.7138, 0.9968], ["Ga", 0.2194, 0.5089, 0.0017], ["Al", 0.5296, 0.2245, 0.9911], ["Ga", 0.7301, 0.0125, 0.0107], ["Al", 0.4987, 0.7603, 0.9977], ["Ga", 0.7198, 0.534, 0.0091], ["O", 0.6465, 0.5417, 0.6031], ["O", 0.7959, 0.484, 0.6613], ["Ga", 0.0111, 0.2743, 0.5956], ["O", 0.1861, 0.8377, 0.7201], ["O", 0.2083, 0.565, 0.7068], ["Ga", 0.7668, 0.3168, 0.7791], ["Ga", 0.2775, 0.5229, 0.5825], ["Ga", 0.0148, 0.3869, 0.7668], ["O", 0.9933, 0.9856, 0.9367], ["O", 0.2542, 0.0923, 0.7145], ["O", 0.5252, 0.4298, 0.5296], ["Ga", 0.6602, 0.5589, 0.6786], ["Ga", 0.8509, 0.5979, 0.7603], ["Ga", 0.4645, 0.0811, 0.6796], ["Ga", 0.1195, 0.049, 0.605], ["O", 0.2132, 0.5103, 0.6338], ["O", 0.9109, 0.2872, 0.7393], ["Hf", 0.8525, 0.9095, 0.7445], ["O", 0.5792, 0.6907, 0.6627], ["O", 0.8156, 0.9608, 0.6885], ["Ga", 0.9489, 0.353, 0.8647], ["O", 0.6163, 0.599, 0.8653], ["Hf", 0.6278, 0.6411, 0.9287], ["O", 0.2482, 0.9926, 0.9369], ["O", 0.8447, 0.473, 0.8782], ["O", 0.7932, 0.9542, 0.7999], ["Hf", 0.6915, 0.1257, 0.6019], ["Ga", 0.1252, 0.9996, 0.7129], ["O", 0.7777, 0.5417, 0.5364], ["O", 0.2126, 0.2412, 0.8896], ["Ga", 0.1476, 0.4164, 0.6814], ["O", 0.2638, 0.4276, 0.9519], ["O", 0.7916, 0.3269, 0.4836], ["O", 0.3875, 0.1268, 0.6322], ["Hf", 0.5695, 0.7111, 0.7531], ["O", 0.4262, 0.571, 0.6081], ["Hf", 0.5283, 0.4109, 0.5912], ["Hf", 0.3594, 0.5696, 0.6718], ["Ga", 0.7397, 0.5174, 0.8375], ["O", 0.3009, 0.3431, 0.6777], ["O", 0.5863, 0.7983, 0.8084], ["Hf", 0.3997, 0.8838, 0.9198], ["O", 0.9741, 0.5068, 0.491], ["Ga", 0.652, 0.0352, 0.9285], ["O", 0.8586, 0.454, 0.7926], ["O", 0.9913, 0.5351, 0.7364], ["Hf", 0.8508, 0.325, 0.6848], ["Hf", 0.6708, 0.8648, 0.6608], ["Ga", 0.5526, 0.6827, 0.6007], ["O", 0.6377, 0.1198, 0.9783], ["Hf", 0.7522, 0.8167, 0.8381], ["O", 0.5614, 0.8425, 0.607], ["Ga", 0.0422, 0.9181, 0.5281], ["O", 0.4434, 0.9213, 0.6799], ["Ga", 0.9058, 0.3683, 0.5184], ["O", 0.6466, 0.4024, 0.8105], ["O", 0.1255, 0.1369, 0.4569], ["O", 0.4909, 0.5341, 0.9308], ["O", 0.806, 0.1867, 0.6532], ["O", 0.5858, 0.9141, 0.5026], ["O", 0.0488, 0.72, 0.657], ["O", 0.3942, 0.995, 0.4665], ["Ga", 0.874, 0.8255, 0.5983], ["O", 0.0503, 0.44, 0.9016], ["O", 0.9226, 0.7464, 0.7414], ["O", 0.3208, 0.7529, 0.4818], ["O", 0.7884, 0.9613, 0.6146], ["O", 0.5799, 0.6859, 0.5409], ["O", 0.4051, 0.4075, 0.4513], ["O", 0.7603, 0.5394, 0.9517], ["Hf", 0.2962, 0.2451, 0.7411], ["Ga", 0.1467, 0.34, 0.9286], ["O", 0.0813, 0.0717, 0.8509], ["Hf", 0.4299, 0.9653, 0.6016], ["O", 0.6152, 0.1287, 0.4625], ["O", 0.7858, 0.7315, 0.6319], ["O", 0.0114, 0.3531, 0.6561], ["Ga", 0.4949, 0.6911, 0.8419], ["O", 0.6132, 0.6497, 0.9944], ["Ga", 0.4098, 0.8786, 0.5022], ["O", 0.7325, 0.7702, 0.8969], ["O", 0.6681, 0.8357, 0.7252], ["O", 0.0566, 0.0135, 0.6614], ["O", 0.2809, 0.2561, 0.4953], ["O", 0.1645, 0.2133, 0.6064], ["O", 0.147, 0.3456, 0.7354], ["Hf", 0.8261, 0.5409, 0.5999], ["O", 0.826, 0.8148, 0.5451], ["O", 0.9496, 0.6434, 0.577], ["O", 0.145, 0.0397, 0.5441], ["O", 0.3056, 0.7311, 0.6513], ["O", 0.4712, 0.1943, 0.717], ["O", 0.7502, 0.9329, 0.9611], ["O", 0.1566, 0.6161, 0.4546], ["Ga", 0.6824, 0.8016, 0.521], ["O", 0.4156, 0.6943, 0.7221], ["O", 0.599, 0.0362, 0.6484], ["O", 0.0933, 0.2139, 0.9605], ["O", 0.9627, 0.119, 0.5999], ["Ga", 0.161, 0.2133, 0.8354], ["O", 0.4291, 0.3758, 0.7589], ["O", 0.0651, 0.7585, 0.511], ["O", 0.3724, 0.8815, 0.5547], ["O", 0.9423, 0.2063, 0.8882], ["Hf", 0.8861, 0.0763, 0.8471], ["O", 0.409, 0.4046, 0.8548], ["Hf", 0.1103, 0.0877, 0.9139], ["O", 0.8931, 0.3849, 0.5796], ["O", 0.0536, 0.3341, 0.8202], ["O", 0.4835, 0.2742, 0.9444], ["Ga", 0.5385, 0.3422, 0.7186], ["O", 0.6968, 0.3288, 0.7258], ["O", 0.2146, 0.6763, 0.5689], ["Ga", 0.4847, 0.4357, 0.8082], ["Ga", 0.1441, 0.1751, 0.5126], ["Ga", 0.3354, 0.8211, 0.6985], ["Ga", 0.6297, 0.55, 0.5115], ["O", 0.5207, 0.4634, 0.6796], ["Ga", 0.6219, 0.0725, 0.5168], ["Hf", 0.9123, 0.6653, 0.5169], ["O", 0.3756, 0.8591, 0.9837], ["O", 0.6055, 0.5833, 0.4564], ["Hf", 0.4074, 0.3982, 0.9145], ["O", 0.696, 0.5929, 0.7347], ["O", 0.8182, 0.2033, 0.8141], ["Hf", 0.0786, 0.6882, 0.7133], ["O", 0.621, 0.2849, 0.6118], ["O", 0.2686, 0.1997, 0.7967], ["O", 0.2416, 0.938, 0.6174], ["O", 0.9622, 0.9716, 0.485], ["O", 0.0275, 0.879, 0.5863], ["O", 0.9104, 0.8792, 0.8612], ["Hf", 0.1639, 0.7772, 0.6145], ["O", 0.0005, 0.993, 0.7472], ["O", 0.5354, 0.074, 0.5672], ["O", 0.5083, 0.0068, 0.9083], ["O", 0.9292, 0.3887, 0.9744], ["O", 0.7747, 0.7262, 0.4805], ["Hf", 0.872, 0.8698, 0.9219], ["O", 0.3939, 0.7729, 0.8727], ["O", 0.3589, 0.3608, 0.5875], ["O", 0.4816, 0.5975, 0.7958], ["O", 0.7465, 0.1269, 0.5449], ["Hf", 0.9337, 0.525, 0.9394], ["Ga", 0.3026, 0.2611, 0.6283], ["Ga", 0.3674, 0.3932, 0.5039], ["O", 0.2717, 0.5077, 0.5259], ["Ga", 0.9007, 0.0487, 0.6494], ["O", 0.9367, 0.7224, 0.9493], ["O", 0.0385, 0.2808, 0.5349], ["O", 0.7602, 0.0254, 0.8868], ["Ga", 0.208, 0.6624, 0.51], ["O", 0.5297, 0.782, 0.9433], ["O", 0.7945, 0.6653, 0.8104], ["O", 0.0887, 0.5874, 0.9784]]}, "definitions": "The barrier for holes is the channel's valence edge less the insulator's, and that for electrons is the insulator's conduction edge less the channel's. By our own rule, the glass's valence edge passes over one filled level for every 20 anions, which in oxides usually puts it 0.2 to 0.7 eV under the highest, and with nitrogen can put it further. Its conduction edge passes over up to as many empty levels that are spread over fewer than ten atoms.", "run_times": ["r²SCAN and HSE06 on the channel's crystal in our DFT code (8 atoms): 41 s on 16 vCPUs (AMD EPYC).", "melt, quench and vibrations of the glass with PET-MAD, 6 runs (108 atoms): 5,828 to 6,264 s each on 4 vCPUs (AMD EPYC).", "r²SCAN relaxation of the glass in our DFT code, 6 runs (108 atoms): 236 to 1,474 s each on 16 vCPUs (AMD EPYC, Intel Xeon).", "levels of the glass in our DFT code, once with HSE06 and twice with dielectric-dependent PBE0, 6 runs (108 atoms): 441 to 980 s each on 16 vCPUs (AMD EPYC, Intel Xeon).", "melt and quench of the insulator on the channel with PET-MAD, 10 runs (243 atoms): 698 to 1,610 s each on 16 vCPUs (AMD EPYC, Intel Xeon).", "r²SCAN relaxation of the stack in our DFT code, 10 runs (243 atoms): 259 to 1,030 s each on 16 vCPUs (AMD EPYC, Intel Xeon)."]}